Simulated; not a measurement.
{"material": "amorphous As₃₉Sb₇Se₅₄", "family": "chalcogenide glasses", "design": {"Ge": 0, "As": 39, "Sb": 7, "Si": 0, "Ga": 0, "chalcogens": {"Se": 100}}, "nominal_atomic_percent": {"As": 39, "Sb": 7, "Se": 54.0}, "method": "One small cell of this glass, which a learned potential quenched from the melt. r²SCAN-D3 in the DFT code relaxed the atoms without spin, in a cell whose volume the potential had set, and HSE06 was run on the result. A gap lies between a cell's highest filled and lowest empty levels at Γ. The gap without tail states leaves about four orbitals per hundred atoms out of each band. The formation energy is from the elements' crystals, with no correction. The quench is many orders of magnitude faster than any real melt's, and the glass has no hydrogen or pores, so a deposited film may be denser or lighter. This composition may crystallise or unmix when it is really melted. In tests r²SCAN-D3 lowered the potential's resting cells by 20 to 75 meV/atom, so the potential's structures are approximate. No glass with Sb and without Ge was compared with measurements. In such selenides this potential has given Sb four Se at 2.72 Å, where measured Ge–Ga–Sb–Se glasses have three at 2.58 Å, so this network may be its artefact.", "check_against_measurements": "None of these values has been checked against measurements.", "atoms_in_the_cell": {"As": 31, "Sb": 5, "Se": 43}, "shows_crystalline_order": false, "formation_energy_ev_per_atom": -0.048, "r2scan_gap_ev": 1.297, "r2scan_gap_without_tail_states_ev": 1.751, "hse06_gap_ev": 1.741, "hse06_gap_without_tail_states_ev": 2.215, "relaxation": {"converged": true, "steps": 29, "energy_change_ev": -2.255, "largest_force_left_ev_per_angstrom": 0.046}, "structure_from_the_learned_potential": {"cubic_cell_side_angstrom": 13.357, "positions_angstrom": {"As": [[1.973, 10.485, 2.085], [12.059, 9.928, 0.255], [1.174, 13.209, 7.392], [7.347, 3.194, 5.931], [11.068, 0.454, 8.0], [3.503, 11.419, 10.185], [8.513, 12.027, 13.021], [9.91, 0.473, 11.687], [11.021, 6.374, 7.972], [3.508, 13.188, 0.16], [2.994, 2.936, 11.931], [6.645, 9.938, 9.707], [12.395, 0.993, 4.461], [9.155, 3.05, 4.204], [13.009, 3.034, 5.845], [12.73, 8.737, 9.628], [1.249, 6.424, 6.087], [12.971, 0.24, 0.036], [1.463, 8.084, 1.596], [4.544, 7.603, 3.338], [1.915, 3.21, 4.709], [8.159, 5.154, 9.883], [1.915, 9.752, 7.396], [5.268, 11.78, 1.229], [12.945, 3.879, 12.15], [4.403, 9.947, 6.843], [8.583, 8.8, 11.07], [4.789, 13.167, 11.362], [11.195, 7.213, 4.022], [11.545, 4.306, 1.803], [10.668, 1.029, 0.667]], "Sb": [[7.305, 12.745, 4.128], [7.622, 5.626, 2.2], [7.919, 8.647, 5.025], [4.688, 5.796, 11.053], [7.468, 1.235, 9.013]], "Se": [[1.653, 8.007, 9.049], [8.165, 2.074, 11.413], [5.421, 5.362, 3.525], [5.635, 8.342, 8.177], [10.06, 9.282, 3.674], [11.797, 6.595, 10.243], [6.893, 0.131, 0.726], [8.045, 9.557, 13.269], [9.983, 12.25, 1.568], [3.541, 5.985, 6.742], [3.715, 1.515, 10.077], [1.553, 8.66, 5.267], [5.935, 4.682, 9.066], [1.351, 5.403, 3.905], [9.171, 12.6, 8.939], [4.721, 11.981, 8.137], [6.524, 8.863, 2.826], [7.728, 6.668, 11.792], [11.536, 6.731, 1.705], [0.519, 8.507, 12.784], [4.843, 9.693, 11.243], [12.264, 11.746, 12.006], [12.646, 12.006, 8.317], [2.327, 4.781, 10.518], [9.183, 5.55, 4.415], [8.651, 6.81, 8.179], [0.417, 3.787, 1.059], [5.097, 3.859, 12.731], [7.522, 11.005, 6.047], [11.632, 8.643, 7.465], [2.261, 11.191, 13.13], [0.86, 12.885, 5.006], [12.996, 10.949, 2.288], [7.854, 3.017, 2.213], [10.547, 13.351, 5.656], [13.175, 1.574, 11.391], [0.346, 2.101, 7.921], [10.65, 4.029, 12.917], [6.332, 1.011, 5.975], [8.993, 2.919, 7.691], [3.755, 7.605, 1.021], [3.445, 3.651, 6.558], [4.795, 12.38, 3.487]]}}, "structure_relaxed_by_dft": {"cubic_cell_side_angstrom": 13.357, "positions_angstrom": {"As": [[1.788, 10.846, 1.952], [11.909, 9.823, 0.237], [1.149, 13.041, 7.461], [7.414, 3.601, 5.779], [10.944, 0.388, 7.685], [3.514, 11.208, 10.155], [8.161, 12.04, 12.794], [9.719, 0.361, 11.756], [11.083, 6.423, 8.353], [3.457, 13.241, 0.003], [2.897, 2.871, 11.746], [6.666, 9.439, 10.088], [12.567, 0.881, 4.348], [9.385, 3.594, 4.172], [13.031, 2.887, 5.711], [12.927, 8.879, 9.57], [1.476, 6.48, 5.966], [12.738, 0.102, 0.021], [1.54, 8.387, 1.767], [4.433, 7.3, 3.379], [1.894, 3.214, 4.594], [8.41, 4.856, 9.852], [2.098, 9.667, 7.417], [5.207, 11.919, 1.123], [12.902, 3.718, 11.965], [4.594, 9.554, 7.046], [8.291, 8.179, 11.63], [4.739, 13.062, 11.206], [11.327, 7.206, 4.148], [11.803, 4.328, 1.811], [10.416, 0.791, 0.769]], "Sb": [[7.23, 13.187, 3.889], [7.924, 6.811, 2.281], [7.963, 9.04, 5.502], [4.877, 5.645, 11.126], [7.43, 1.345, 8.862]], "Se": [[1.706, 7.869, 8.912], [8.064, 2.079, 11.294], [5.792, 5.418, 2.803], [5.554, 7.899, 8.583], [10.054, 9.274, 3.924], [11.947, 6.925, 10.585], [6.763, 0.304, 0.54], [7.287, 8.692, 0.391], [9.681, 11.821, 1.283], [3.802, 5.908, 6.314], [3.758, 1.507, 9.946], [1.504, 8.757, 5.21], [6.155, 4.347, 9.166], [1.453, 5.427, 3.744], [9.131, 12.632, 8.76], [4.954, 11.595, 8.232], [6.358, 8.936, 3.394], [7.763, 5.886, 12.019], [11.303, 6.732, 1.773], [0.541, 8.436, 12.952], [4.839, 9.745, 11.598], [12.128, 11.608, 11.937], [12.495, 11.985, 8.273], [2.516, 4.735, 10.283], [9.474, 5.906, 5.088], [8.746, 6.897, 8.577], [0.632, 4.002, 0.739], [4.852, 3.738, 12.869], [7.619, 11.536, 5.939], [11.556, 8.669, 7.57], [2.073, 11.297, 12.986], [1.069, 12.897, 5.069], [12.752, 10.935, 2.215], [8.498, 3.881, 2.025], [10.604, 13.236, 5.279], [12.96, 1.389, 11.334], [0.537, 2.003, 7.765], [10.733, 3.782, 13.099], [6.104, 1.668, 5.388], [9.04, 2.919, 7.494], [3.797, 7.875, 1.118], [2.9, 3.798, 6.79], [4.756, 12.559, 3.417]]}}, "run_times": ["a learned potential's quench at 0.5 K/ps in LAMMPS, 4 melts to a run, 4 runs (400 atoms): 5,578 to 5,833 s each on 4 vCPUs (AMD EPYC).", "a learned potential's quench of 6 small cells in LAMMPS (82 atoms): 216 s on 4 vCPUs (AMD EPYC).", "r²SCAN-D3 relaxation, 6 runs (79 to 82 atoms): 150 to 510 s each on 16 vCPUs (AMD EPYC, Intel Xeon).", "r²SCAN-D3 single point, 6 runs (79 to 82 atoms): 8 to 34 s each on 16 vCPUs (AMD EPYC, Intel Xeon).", "HSE06 single point, 6 runs (79 to 82 atoms): 27 to 95 s each on 16 vCPUs (AMD EPYC, Intel Xeon)."]}